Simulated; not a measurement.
{"formula": "Ta2IrSi2", "space_group": "C2/m", "property": "Bader charges", "method": {"name": "r²SCAN, with Bader's analysis of the density", "program": "our DFT code", "known_error": "In our tests on over 100 crystals, our DFT code's and VASP's mean charges of an element differed by 0.01 e in the median, and by about 0.3 e at most, in perchlorates, where our DFT code's match a calculation with all the electrons."}, "notes": ["Sites are numbered by element in the order of the structure's list, and are given only where an element's atoms differ by 0.05 e or more.", "A Bader charge is not an oxidation state: in a salt it's usually smaller, and in an alloy it also counts how the atoms share the space.", "Our own script averages the atoms' charges, and gives any maximum of the density on a bond between two like atoms of a non-metal or metalloid to those atoms.", "Electrons between the atoms, as in an electride, count as an atom's unless the density has a maximum there.", "The values leave out spin–orbit coupling."], "structure": {"cell": {"a": 9.993, "b": 3.784, "c": 9.106, "beta": 118.9}, "sites": [["Ta", "4i", 0.0233, 0, 0.1846], ["Ta", "4i", 0.1891, 0, 0.5982], ["Ir", "4i", 0.2893, 0, 0.1402], ["Si", "4i", 0.3669, 0, 0.9313], ["Si", "4i", 0.4711, 0, 0.6127]], "relaxed_in": "r²SCAN", "starting_structure": "a calculated one from the Alexandria database"}, "values": {"mean_charges_e": {"Ta": 1.18, "Ir": -2.15, "Si": -0.1}, "charges_of_unlike_sites_e": {"Ta1": 1.23, "Ta2": 1.12, "Si1": 0.43, "Si2": -0.63}, "mean_basin_volumes_Å3": {"Ta": 14.5, "Ir": 20.6, "Si": 12.9}}, "ground_state": {"method": "r²SCAN", "program": "our DFT code", "energy_above_hull_meV_per_atom": 121, "magnetic_order": "none"}, "run_times": {"this_property": ["Our DFT code, r²SCAN single point with Bader charges (10 atoms, 675 k-points): 37 s on 16 vCPUs (Intel Xeon)."]}}